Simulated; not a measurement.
{"formula": "Na2Mg2O3", "space_group": "P2_1/c", "property": "band gap", "method": {"name": "HSE06, without phonons or spin–orbit coupling, but for the values that name the coupling", "program": "dft", "known_error": "In our tests on four oxides of alkali or alkaline-earth metals to which it gave over 4 eV, HSE06 was 1.0 to 1.7 eV narrower than the measured band gap."}, "notes": ["Coordinates of k are in the reciprocal axes of the conventional cell.", "In hindsight, the tests on four oxides probably overstate HSE06's error by about a fifth, since for Li₂O and CaO they set its indirect gap against a measured one that is probably direct. With its direct gaps for those two, HSE06 is about 0.8 to 1.35 eV too narrow."], "values": {"band_gap_eV": 4.22, "gap_type": "indirect, but nearly direct", "valence_top_at": "zone-boundary point k = (0, 0.5, 0.5)", "conduction_bottom_at": "Γ", "least_direct_gap_eV": 4.23, "least_direct_gap_at": "Γ", "band_gap_with_spin_orbit_eV": 4.22}, "structure": {"cell": {"a": 5.798, "b": 5.978, "c": 5.843, "beta": 117.41}, "sites": [["Na", "4e", 0.1449, 0.1511, 0.4154], ["Mg", "4e", 0.3377, 0.6173, 0.5734], ["O", "2a", 0, 0, 0], ["O", "4e", 0.3753, 0.5988, 0.2489]], "relaxed_in": "r²SCAN", "starting_structure": "a calculated one, made by putting other elements into a structure from the Materials Project or the Crystallography Open Database and relaxing it with the learned potential PET-OMat"}, "ground_state": {"method": "r²SCAN", "program": "dft", "energy_above_hull_meV_per_atom": 45, "band_gap_eV": 3.31, "magnetic_order": "none"}, "notes_on_the_results": {"notes": ["Spin–orbit coupling doesn't change the gap in r²SCAN on this structure, and so is taken not to change HSE06's."]}, "run_times": {"this_property": ["HSE06 single point with band energies (14 atoms, 36 k-points, bands at 7 k-points): 14 s on 16 vCPUs (Intel Xeon).", "r²SCAN+SOC single point with band energies (14 atoms, 60 k-points, with a search for the band edges over many further k-points): 7 s on 16 vCPUs (AMD EPYC).", "Together these used 5.6 vCPU-minutes.", "Of these, the runs added for a study of the band edges with spin–orbit coupling (methods run: r²SCAN+SOC) used 1.9 vCPU-minutes.", "A calculation may also rest on runs that weren't added for it."]}}